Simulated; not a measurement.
{"formula": "Sc3SnSe2", "space_group": "Immm", "property": "relaxed structure and formation energy", "method": {"name": "r²SCAN", "program": "dft", "known_error": "On compounds other than oxides and halides in our tests, it missed measured formation enthalpies by 0.06 eV per atom and volumes by 1.6% on average. Its competing phases and elements may have used any of our builds. Put on one zero, their energies agreed within 0.13 meV per atom in nine of ten, but about one magnetic run in fifty ended in another state."}, "notes": ["A learned potential took the relaxation's first steps, and DFT finished it. No distortion of lower symmetry was looked for, except any that an order of spins or orbitals brings, so the crystal may be unstable against one.", "The values with spin–orbit coupling rest on a further run, with no atom moved. All the others leave it out.", "The hull is built from a list of measured and predicted phases of these elements, in the same method. Most of those were relaxed by a learned potential and then loosely by DFT, which in a few left the potential's cell as it was.", "In our tests the cohesive energies of 22 transition metals missed by 0.4 eV per atom on average, and a compound carries its elements' errors in proportion.", "The states at the Fermi level are averaged over about 0.1 eV.", "A label such as Sc1 counts that element's sites, in the structure's order.", "Our list of phases has no other structure of this formula, so none was compared."], "structure": {"cell": {"a": 3.948, "b": 5.632, "c": 11.959}, "sites": [["Sc", "2a", 0, 0, 0], ["Sc", "4i", 0, 0, 0.3279], ["Sn", "2d", 0.5, 0, 0.5], ["Se", "4j", 0.5, 0, 0.1653]], "relaxed_in": "r²SCAN", "before_relaxation": {"source": "a calculated one from the Alexandria database", "space_group": "Immm", "cell": {"a": 3.945, "b": 5.653, "c": 11.974}, "sites": [["Sc", "2a", 0, 0, 0], ["Sc", "4i", 0, 0, 0.3261], ["Sn", "2d", 0.5, 0, 0.5], ["Se", "4j", 0.5, 0, 0.1648]]}}, "values": {"formation_energy_eV_per_atom": -1.437, "energy_above_hull_meV_per_atom": 51, "cohesive_energy_eV_per_atom": 4.84, "band_gap_eV": 0.0, "states_at_fermi_level_per_eV_per_atom": 0.37, "unenhanced_sommerfeld_coefficient_mJ_per_K2_per_mol_of_atoms": 0.88, "density_g_per_cm3": 5.14, "volume_Å3_per_atom": 22.16, "magnetic_order": "none", "formation_energy_with_spin_orbit_eV_per_atom": -1.438, "band_gap_with_spin_orbit_eV": 0.0, "states_at_fermi_level_with_spin_orbit_per_eV_per_atom": 0.38, "dimensions_of_bonding": 3, "is_polar": false, "nearest_neighbours_Å": {"Sc–Se": 2.77, "Sc–Sn": 2.82}, "neighbours": {"Sc1": "4 Se at 2.79 Å and 2 Sn at 2.82 Å", "Sc2": "4 Se (2 at 2.77 and 2 at 2.82 Å) and 2 Sn at 2.85 Å [ScSe₄, with angles of 91 and 177°]", "Sn": "6 Sc (2 at 2.82 and 4 at 2.85 Å) [octahedron]", "Se": "6 Sc (2 at 2.77, 2 at 2.79 and 2 at 2.82 Å) [SeSc₆ octahedron]"}, "shortest_distances_of_other_pairs_Å": {"Sc–Sc": 3.91, "Sn–Sn": 3.95}, "lowest_mixture_of_other_formulas": [{"formula": "Sc5Se6", "space_group": "C2/m", "share_of_atoms": 0.524, "formation_energy_eV_per_atom": -1.941, "structure_is_from": "Alexandria"}, {"formula": "Sc5Sn3Se", "space_group": "P6_3/mcm", "share_of_atoms": 0.429, "formation_energy_eV_per_atom": -1.023, "structure_is_by_analogy": true}, {"formula": "ScSn", "space_group": "I4_1/amd", "share_of_atoms": 0.048, "formation_energy_eV_per_atom": -0.695, "structure_is_by_analogy": true}], "energy_above_that_mixture_meV_per_atom": 51}, "notes_on_the_results": {"notes": ["Through its 4 Se, Sc1 shares edges with 4 Sc, and corners with 12 Sc (Sc–Se–Sc 91 to 180°). Through its 4 Se, Sc2 shares edges with 5 Sc, and corners with 10 Sc (Sc–Se–Sc 91 to 180°). That count leaves out Sn.", "The formation energy is relative to hcp Sc (ferromagnetic in r²SCAN, unlike the real metal; the moments lower that metal by about 40 meV per Sc atom), grey Sn and trigonal Se.", "No lower state came from starting with parallel spins."]}, "run_times": {"relaxation_and_ground_state": ["The learned potential PET-MAD, first guess at the structure, which DFT may not use (6 atoms): 11 s on 4 vCPUs (AMD EPYC).", "r²SCAN single point, 5 runs (6 atoms): from 8 s (64 k-points, spin-polarised) to 14 s (648 k-points) on 4 vCPUs (AMD EPYC), summing to 55 s.", "r²SCAN relaxation (6 atoms, 320 k-points, 5 steps): 19 s on 4 vCPUs (AMD EPYC).", "r²SCAN relaxation (6 atoms, 648 k-points, 3 steps): 8 s on 16 vCPUs (AMD EPYC).", "r²SCAN single point with band energies (6 atoms, 320 k-points, bands at 249 k-points): 9 s on 16 vCPUs (AMD EPYC).", "r²SCAN single point with density of states (6 atoms, 135 k-points, 1,080-point k-mesh for the density of states): 11 s on 4 vCPUs (AMD EPYC).", "r²SCAN+SOC single point with density of states (6 atoms, 135 k-points, 1,080-point k-mesh for the density of states): 18 s on 16 vCPUs (AMD EPYC).", "Together these used 16 vCPU-minutes."]}}